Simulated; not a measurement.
{"subject": "A step of wet etching: the Si–O bond of Si(OH)₂F–OSiH₃, attacked in water by HF₂⁻ with NH₄⁺, with 3 further water molecules", "context": "The cluster is a free molecule that stands for one site of SiO₂, with no lattice to hold it. The etchant is met in buffered HF. Clusters and etchants are crossed systematically, so this needn't be a workable etch, and one step's rate isn't a film's etch rate.", "cluster_smiles": "O[Si:1](O)(F)[O:2][SiH3]", "etchant_smiles": "[F-:3].F.[NH4+]", "numbered_atoms": "1 is the centre, 2 leaves it, and 3 or an atom like it attacks. Protons on N, O, S and halogens are free to move, so the names are of the starting forms.", "total_charge": 0, "method": {"search": "A learned potential (OrbMol-v2), with a correction for the solvent that we fitted to DFT, searched at random for the complexes, intermediates and saddles, with protons passing directly or by way of the other molecules. It kept only paths on which the named etchant breaks the named bond, though a water may bind the centre too, and which leave the cluster's other bonds whole. So an attack by another of the molecules, on another bond or on a capping group may be faster. Most of that search ran on a quicker network that we taught to copy the potential, which then refined the lowest. All structures are closed shells, so no path by way of radicals, or of the solid's own electrons and holes, was searched.", "structures_and_vibrations": "B3LYP-D4 in PySCF, in a C-PCM continuum of water with SMD's radii (but at least 2 Å for metals), then converged the lowest candidates, followed each saddle downhill to both its ends by relaxations in short steps, and gave the vibrations, by differences of its forces. Its basis is def2-SVP on H to F, and def2-TZVP on heavier atoms without the main groups' f functions, with diffuse functions on N, chalcogens and halogens. Every structure, vibration and energy here is from DFT or beyond. ", "energies": "Final energies are single points by PySCF, in the def2-TZVPD basis with density fitting, in SMD's continuum of water at 25 °C, with SMD18's radii for Br and I and at least 2 Å for each metal. Elements past Kr have def2's scalar-relativistic core potentials, and there is no other relativity, no spin–orbit coupling and no counterpoise correction. The second continuum is C-PCM, with 1.2 times the van der Waals radii (1.32 Å for H, and at least 2.4 Å for metals) and no surface tensions. The values in a vacuum are on the same structures. There most ions with two or more negative charges don't bind their last electrons, which only the basis holds in. CCSD(T) is a composite estimate of its basis limit in a vacuum, with ωB97M-V's solvation energy added: Hartree–Fock in quadruple zeta, MP2's correlation extrapolated from triple and quadruple zeta (both by PySCF), and Psi4's DLPNO-CCSD(T) less its local MP2 in triple zeta, with its normal cut-offs, but for a tight one on pairs and looser ones on triples. The bases are jun-cc-pV(n+d)Z for H, B to F and Al to Cl, cc-pwCVnZ for the d block, and aug-cc-pwCVnZ less its highest diffuse shell for the heavier p block, with core potentials from Cu on. The d block's outer cores and the heavier p block's d shells are correlated, and other cores are frozen. On 14 small reactions of ours, the local approximation was 0.014 eV (0.6% of their mean size) from canonical CCSD(T) on average, and at most 0.04 eV (3%), and bound every complex a little too weakly.", "charges_and_bond_orders": "Charges, Wiberg's bond orders (both in intrinsic atomic orbitals) and frontier levels are ωB97M-V's in SMD. Atoms are numbered by their lines in that point's own structure, and angles are in degrees.", "free_energies": "A free energy adds to each method's energy the zero-point and thermal terms of a rigid rotor and harmonic oscillator, with Grimme's free-rotor entropy for soft modes, at 1 mol/L. Each state is the lowest arrangement that was found for it, with no symmetry number or entropy of conformers, so values are for one bond. Changes of conformer and of hydrogen bonds, the moves of protons away from an intermediate's centre or within the reactants' and products' complexes, and a metal's uptake of water are all taken to be fast.", "barriers_and_rates": "The barrier is the largest rise in free energy along the path, from the separate reactants, their complex, or any intermediate that is reached before that rise's top. B3LYP-D4, with estimated thermal terms, judges which minima off the path are so reached. But where such a minimum seemed deep enough to raise the barrier, and its way in lay within about 30 kJ/mol of that top, ωB97M-V at 25 °C settles it for all methods. Every method's barrier is along the path that is lowest by ωB97M-V, which needn't be its own lowest. Rates are Eyring's, with no tunnelling or recrossing. The continuum is that of pure water at 25 °C at every temperature, which is a rough stand-in for a hot or concentrated bath, and its own entropy is counted in the energy. Bringing molecules together costs a gas's entropy here, so a barrier from the separate reactants probably grows too fast with temperature, by roughly 15 kJ/mol in 100 K, and these rates give no reliable activation energy."}, "known_errors": "These calculations missed their check against measurements, in every method. On 31 measured rates of molecules in water, ωB97M-V's barriers are 13 kJ/mol (17%) off on average, which is over a hundredfold in rate. It orders 49 of 53 clearly different pairs of molecules' rates rightly, but its differences are about as far off as the measured ones are large. Against 19 etch rates of Si, Ge and their compounds, each taken as one site's barrier, it's 27 kJ/mol (30%) off, and orders only 16 of 21 clear pairs rightly, so it doesn't predict selectivities. Its 22 activation energies are 30 kJ/mol (51%) too low on average. No molecule tested an oxidation, fluoride's attack on Si, or any bond of Si or Ge but Si–O, and nothing tested HfO₂, ZrO₂, a low-k film or any III–V compound but AlN. For Si–O bonds, ωB97M-V's barriers are 13 kJ/mol (19%) too high on average for four methylsiloxanes with H₃O⁺ and OH⁻, but 30 (30%) too low against six etch rates of silica. In our own tests, three new searches in place of the one, with an earlier and less thorough way of following them up, moved 102 barriers by 4 kJ/mol (6%) on average, 13 of them by over 10, and by at most 26. Converging and vibrating the structures again in a triple-zeta basis on every atom moved 21 smaller cases' barriers by 1.2 kJ/mol (1.4%) on average, and by at most 4. The forces leave out the grid's response. Adding it, on a finer grid, moved 34 structures' free energies by 0.3 kJ/mol on average (0.4% of a typical barrier), and by at most 3.", "separate_reactants": {"about": "The zero of every level is the cluster alone at 1 mol/L, and the etchant together with its waters at 1 mol/L, each in the continuum. That leaves out the coming together of HF₂⁻ and NH₄⁺ from a dilute bath, whose free energy is +11 kJ/mol by ωB97M-V at 1 mol/L, from three waters round each.", "cluster": {"centre": "Si2", "centre's_charge": 2.03, "centre's_neighbours": [{"atoms": "Si2–O5", "group": "O(Si), which leaves", "length_ang": 1.601, "bond_order": 0.75, "charge": -1.02, "hydrogen_bonds_accepted": 0}, {"atoms": "Si2–O1", "group": "OH", "length_ang": 1.622, "bond_order": 0.77, "charge": -0.91, "hydrogen_bonds_accepted": 0, "angle_from_the_leaving_atom": 113}, {"atoms": "Si2–O3", "group": "OH", "length_ang": 1.62, "bond_order": 0.77, "charge": -0.91, "hydrogen_bonds_accepted": 0, "angle_from_the_leaving_atom": 109}, {"atoms": "Si2–F4", "group": "F", "length_ang": 1.611, "bond_order": 0.62, "charge": -0.59, "hydrogen_bonds_accepted": 0, "angle_from_the_leaving_atom": 107}], "highest_filled_eV": -11.373, "lowest_empty_eV": 0.613, "imaginary_modes_counted_as_real_per_cm": ["38i"]}, "etchant_with_its_waters": {"molecules": "HF₂⁻ + NH₄⁺ + 3 H₂O", "highest_filled_eV": -11.541}}, "mechanism": "associative: the centre takes a new group, and the bond breaks afterwards", "lowest_path_found": [{"point": "the reactants' complex", "molecules": "Si₂H₅O₃F + HF₂⁻ + NH₄⁺ + 3 H₂O", "free_energy_at_25_C_kJ_per_mol": {"ωB97M-V": 8.2, "PBE0-D3(BJ)": 2.0, "r²SCAN-D4": -1.5, "LC-ωPBE-D3(BJ)": 8.3, "ωB97M-V in C-PCM": 9.6}, "energy_without_thermal_terms_by_ωB97M-V_kJ_per_mol": -54.6, "centre": "Si2", "centre's_charge": 2.0, "centre's_neighbours": [{"atoms": "Si2–O5", "group": "O(Si), which leaves", "length_ang": 1.61, "bond_order": 0.74, "charge": -1.02, "hydrogen_bonds_accepted": 0}, {"atoms": "Si2–O1", "group": "OH", "length_ang": 1.615, "bond_order": 0.8, "charge": -0.93, "hydrogen_bonds_accepted": 0, "angle_from_the_leaving_atom": 113}, {"atoms": "Si2–O3", "group": "OH", "length_ang": 1.621, "bond_order": 0.77, "charge": -0.92, "hydrogen_bonds_accepted": 1, "angle_from_the_leaving_atom": 109}, {"atoms": "Si2–F4", "group": "F", "length_ang": 1.611, "bond_order": 0.62, "charge": -0.59, "hydrogen_bonds_accepted": 0, "angle_from_the_leaving_atom": 107}]}, {"point": "saddle 1", "what": "Between the two ends of its descents, Si2–F7 forms and H18 moves from F7 to F8.", "unstable_mode_per_cm": "166i", "that_mode_mostly_changes": ["Si2–F7"], "free_energy_at_25_C_kJ_per_mol": {"ωB97M-V": 28.4, "PBE0-D3(BJ)": 34.0, "r²SCAN-D4": 26.9, "LC-ωPBE-D3(BJ)": 35.4, "ωB97M-V in C-PCM": 29.7}, "energy_without_thermal_terms_by_ωB97M-V_kJ_per_mol": -36.1, "centre": "Si2", "centre's_charge": 1.96, "centre's_neighbours": [{"atoms": "Si2–O5", "group": "O(Si), which leaves", "length_ang": 1.628, "bond_order": 0.73, "charge": -1.02, "hydrogen_bonds_accepted": 0}, {"atoms": "Si2–O1", "group": "OH", "length_ang": 1.634, "bond_order": 0.76, "charge": -0.91, "hydrogen_bonds_accepted": 1, "angle_from_the_leaving_atom": 118}, {"atoms": "Si2–O3", "group": "OH", "length_ang": 1.654, "bond_order": 0.71, "charge": -0.88, "hydrogen_bonds_accepted": 1, "angle_from_the_leaving_atom": 118}, {"atoms": "Si2–F4", "group": "F", "length_ang": 1.644, "bond_order": 0.56, "charge": -0.62, "hydrogen_bonds_accepted": 0, "angle_from_the_leaving_atom": 99}, {"atoms": "Si2–F7", "group": "F", "length_ang": 2.172, "bond_order": 0.21, "charge": -0.6, "hydrogen_bonds_accepted": 1, "angle_from_the_leaving_atom": 83}], "other_changing_bonds": [{"atoms": "F7–H18", "length_ang": 1.257, "bond_order": 0.31}, {"atoms": "F8–H18", "length_ang": 1.052, "bond_order": 0.5}]}, {"point": "intermediate 1", "what": "an adduct", "molecules": "Si₂H₅O₃F₂⁻ + HF + NH₄⁺ + 3 H₂O", "free_energy_at_25_C_kJ_per_mol": {"ωB97M-V": 14.0, "PBE0-D3(BJ)": 14.1, "r²SCAN-D4": 7.7, "LC-ωPBE-D3(BJ)": 17.3, "ωB97M-V in C-PCM": 15.5}, "energy_without_thermal_terms_by_ωB97M-V_kJ_per_mol": -61.6, "centre": "Si2", "centre's_charge": 1.95, "centre's_neighbours": [{"atoms": "Si2–O5", "group": "O(Si), which leaves", "length_ang": 1.659, "bond_order": 0.68, "charge": -1.02, "hydrogen_bonds_accepted": 0}, {"atoms": "Si2–O1", "group": "OH", "length_ang": 1.684, "bond_order": 0.68, "charge": -0.88, "hydrogen_bonds_accepted": 1, "angle_from_the_leaving_atom": 119}, {"atoms": "Si2–O3", "group": "OH", "length_ang": 1.684, "bond_order": 0.68, "charge": -0.88, "hydrogen_bonds_accepted": 1, "angle_from_the_leaving_atom": 119}, {"atoms": "Si2–F4", "group": "F", "length_ang": 1.753, "bond_order": 0.45, "charge": -0.63, "hydrogen_bonds_accepted": 1, "angle_from_the_leaving_atom": 91}, {"atoms": "Si2–F7", "group": "F", "length_ang": 1.7, "bond_order": 0.5, "charge": -0.65, "hydrogen_bonds_accepted": 0, "angle_from_the_leaving_atom": 92}]}, {"point": "saddle 2", "what": "Between the two ends of its descents, Si2–O5 breaks and H18 moves from F8 to O5.", "unstable_mode_per_cm": "145i", "that_mode_mostly_changes": ["Si2–O5"], "free_energy_at_25_C_kJ_per_mol": {"ωB97M-V": 41.2, "PBE0-D3(BJ)": 43.9, "r²SCAN-D4": 34.5, "LC-ωPBE-D3(BJ)": 47.4, "ωB97M-V in C-PCM": 39.7}, "energy_without_thermal_terms_by_ωB97M-V_kJ_per_mol": -33.2, "centre": "Si2", "centre's_charge": 1.98, "centre's_neighbours": [{"atoms": "Si2–O5", "group": "OH(Si), which leaves", "length_ang": 2.172, "bond_order": 0.25, "charge": -0.88, "hydrogen_bonds_accepted": 0}, {"atoms": "Si2–O1", "group": "OH", "length_ang": 1.632, "bond_order": 0.77, "charge": -0.92, "hydrogen_bonds_accepted": 1, "angle_from_the_leaving_atom": 85}, {"atoms": "Si2–O3", "group": "OH", "length_ang": 1.631, "bond_order": 0.76, "charge": -0.9, "hydrogen_bonds_accepted": 1, "angle_from_the_leaving_atom": 86}, {"atoms": "Si2–F4", "group": "F", "length_ang": 1.621, "bond_order": 0.61, "charge": -0.58, "hydrogen_bonds_accepted": 0, "angle_from_the_leaving_atom": 81}, {"atoms": "Si2–F7", "group": "F", "length_ang": 1.646, "bond_order": 0.57, "charge": -0.62, "hydrogen_bonds_accepted": 0, "angle_from_the_leaving_atom": 175}], "other_changing_bonds": [{"atoms": "O5–H18", "length_ang": 1.032, "bond_order": 0.63}, {"atoms": "F8–H18", "length_ang": 1.427, "bond_order": 0.2}]}, {"point": "the products' complex", "molecules": "SiH₂O₂F₃⁻ + SiH₄O + NH₄⁺ + 3 H₂O", "free_energy_at_25_C_kJ_per_mol": {"ωB97M-V": -1.6, "PBE0-D3(BJ)": 2.4, "r²SCAN-D4": -5.0, "LC-ωPBE-D3(BJ)": 4.6, "ωB97M-V in C-PCM": -1.7}, "energy_without_thermal_terms_by_ωB97M-V_kJ_per_mol": -75.7, "centre": "Si2", "centre's_charge": 2.0, "centre's_neighbours": [{"atoms": "Si2–O5", "group": "OH(Si), which leaves", "length_ang": 3.64, "bond_order": 0, "charge": -0.91, "hydrogen_bonds_accepted": 1}, {"atoms": "Si2–O1", "group": "OH", "length_ang": 1.667, "bond_order": 0.69, "charge": -0.89, "hydrogen_bonds_accepted": 1}, {"atoms": "Si2–O3", "group": "OH", "length_ang": 1.68, "bond_order": 0.67, "charge": -0.88, "hydrogen_bonds_accepted": 1}, {"atoms": "Si2–F4", "group": "F", "length_ang": 1.711, "bond_order": 0.49, "charge": -0.65, "hydrogen_bonds_accepted": 0}, {"atoms": "Si2–F7", "group": "F", "length_ang": 1.698, "bond_order": 0.51, "charge": -0.65, "hydrogen_bonds_accepted": 0}, {"atoms": "Si2–F8", "group": "F", "length_ang": 1.644, "bond_order": 0.59, "charge": -0.61, "hydrogen_bonds_accepted": 0}]}], "barrier": {"at_25_C_kJ_per_mol": {"ωB97M-V": 41.2, "PBE0-D3(BJ)": 43.9, "r²SCAN-D4": 36.0, "LC-ωPBE-D3(BJ)": 47.4, "ωB97M-V in C-PCM": 39.7}, "range_over_the_methods_kJ_per_mol": 11.4, "that_range_as_percent_of_ωB97M-V's_barrier": 28, "by_ωB97M-V_it_runs": "from the separate reactants to saddle 2", "its_parts_by_ωB97M-V_kJ_per_mol": {"energy_in_a_vacuum": -28.5, "the_continuum": -4.8, "zero_point_energy": 16.6, "thermal_enthalpy": -4.1, "minus_T_times_entropy": 61.9}, "the_same_rise_by_the_structures'_B3LYP-D4_kJ_per_mol": 47.8}, "rates": [{"celsius": 25, "barrier_by_ωB97M-V_kJ_per_mol": 41.2, "log10_of_the_rate_per_second_with_1_mol_per_L_of_etchant_with_its_parts_together": {"ωB97M-V": 5.6, "PBE0-D3(BJ)": 5.1, "r²SCAN-D4": 6.5, "LC-ωPBE-D3(BJ)": 4.5, "ωB97M-V in C-PCM": 5.8}}, {"celsius": 80, "barrier_by_ωB97M-V_kJ_per_mol": 52.5, "log10_of_the_rate_per_second_with_1_mol_per_L_of_etchant_with_its_parts_together": {"ωB97M-V": 5.1, "PBE0-D3(BJ)": 4.7, "r²SCAN-D4": 6.1, "LC-ωPBE-D3(BJ)": 4.2, "ωB97M-V in C-PCM": 5.3}}], "net_reaction": {"about": "That bond's reaction with the neutral reagent, between separate molecules in the continuum with no explicit water, each at 1 mol/L but for water, which is pure. Against eight measured equilibria, ωB97M-V's net reactions are 28 kJ/mol (109%) too favourable for the four in which HF replaces a borate's OH, and 6 (47%) off on average for the rest. Against the NBS tables (Wagman et al., J. Phys. Chem. Ref. Data 11, Suppl. 2, 1982), ωB97M-V in SMD hydrates a lone HF 14 kJ/mol (43%) too weakly, and a water 4 kJ/mol (16%) too strongly, which by itself makes the side with HF too high.", "smiles": "F + O[Si](O)(F)O[SiH3] >> O[SiH3] + O[Si](O)(F)F", "free_energy_at_25_C_kJ_per_mol": {"ωB97M-V": -25.3, "PBE0-D3(BJ)": -23.9, "r²SCAN-D4": -28.9, "LC-ωPBE-D3(BJ)": -22.0, "CCSD(T)": -24.2, "ωB97M-V in C-PCM": -21.9}, "energy_without_thermal_terms_by_ωB97M-V_kJ_per_mol": -19.7}, "other_saddles_or_held_points": {"about": "These are the structures' own B3LYP-D4 energies, with no thermal terms, above the reactants' complex. None is on the paths above.", "list": [{"between": ["the products' complex", "an adduct"], "is_a_saddle": true, "energy_kJ_per_mol": 31.8, "changing_bonds_ang": ["Si–O 2.20"]}]}, "starts_in_the_search": 10323, "series": ["Si–OSiH₃, with OH or F on the centre, in which what changes is the number of F groups on the centre", "Si(OH)₂F–OSiH₃ with each etchant"], "structures_ang": {"the separate cluster": ["O -0.941 -0.602 2.108", "Si -0.196 0.343 1.020", "O 1.367 0.497 1.417", "F -0.907 1.789 1.046", "O -0.298 -0.211 -0.478", "Si 0.208 -0.415 -2.037", "H -1.900 -0.738 2.070", "H 1.624 0.772 2.311", "H -0.472 0.583 -2.893", "H -0.159 -1.785 -2.459", "H 1.676 -0.231 -2.105"], "the reactants' complex": ["O 1.386 -0.917 2.127", "Si 2.126 -0.039 0.990", "O 1.223 1.161 0.380", "F 3.408 0.581 1.744", "O 2.692 -0.925 -0.229", "Si 3.089 -1.180 -1.808", "F -1.090 -1.609 1.649", "F -2.391 0.259 1.880", "N -2.836 1.205 -0.719", "O -0.784 -2.163 -0.995", "O -0.554 2.268 1.970", "O -0.406 0.432 -1.815", "H 0.452 -1.217 1.971", "H 0.563 1.632 0.976", "H 4.482 -1.679 -1.862", "H 2.976 0.087 -2.568", "H 2.170 -2.194 -2.373", "H -0.958 3.076 1.616", "H -2.794 0.860 0.261", "H -3.624 0.768 -1.208", "H -1.928 0.957 -1.201", "H -2.966 2.223 -0.719", "H -0.010 -2.740 -1.089", "H -0.887 -2.031 -0.026", "H -1.278 1.604 1.996", "H -1.767 -0.660 1.774", "H 0.203 0.767 -1.123", "H -0.498 -0.528 -1.598"], "saddle 1": ["O 0.042 -1.304 -0.585", "Si -0.122 -0.074 -1.649", "O 0.592 1.381 -1.318", "F 1.049 -0.567 -2.691", "O -1.391 -0.098 -2.669", "Si -3.015 0.204 -2.669", "F -1.603 0.717 -0.271", "F -1.617 0.760 2.037", "N 2.331 -0.790 1.099", "O 3.258 1.370 -0.525", "O 0.889 0.492 3.169", "O -1.613 -1.971 1.450", "H -0.621 -1.480 0.132", "H 0.086 1.943 -0.712", "H -3.301 1.635 -2.417", "H -3.726 -0.646 -1.687", "H -3.490 -0.142 -4.031", "H -1.602 0.761 0.985", "H 2.977 -1.519 1.416", "H 2.840 -0.067 0.545", "H 1.592 -1.197 0.496", "H 1.868 -0.331 1.917", "H 2.355 1.451 -0.906", "H 3.831 1.160 -1.278", "H 1.233 1.373 3.382", "H 0.001 0.653 2.784", "H -1.143 -2.577 2.044", "H -1.697 -1.138 1.951"], "intermediate 1": ["O -1.661 0.719 0.149", "Si -1.256 -0.723 0.919", "O 0.306 -1.042 1.460", "F -0.775 -1.390 -0.629", "O -2.418 -1.895 1.096", "Si -2.941 -3.170 0.198", "F -1.658 -0.009 2.408", "F 0.424 2.752 -2.190", "N 1.131 0.031 -2.159", "O 2.558 -0.128 0.273", "O 2.278 2.391 1.311", "O -0.067 2.921 0.130", "H -1.650 0.655 -0.818", "H 1.782 -0.562 0.714", "H -3.476 -2.728 -1.114", "H -4.032 -3.821 0.963", "H -1.858 -4.160 -0.026", "H 0.432 -0.801 2.390", "H 0.848 1.022 -2.292", "H 0.321 -0.527 -1.838", "H 0.210 2.854 -1.151", "H 2.479 1.476 0.994", "H 1.847 -0.021 -1.403", "H 3.324 -0.693 0.454", "H 2.233 2.323 2.277", "H 1.501 -0.352 -3.034", "H -0.661 2.144 0.292", "H 0.780 2.732 0.626"], "saddle 2": ["O -0.163 0.271 2.086", "Si 1.319 0.136 1.414", "O 1.586 0.534 -0.145", "F 2.413 -0.841 2.103", "O 0.607 -1.772 0.658", "Si 1.515 -3.084 0.183", "F 1.941 1.512 2.069", "F -1.773 -1.563 1.129", "N -1.615 2.235 0.313", "O 0.251 -0.546 -2.183", "O -2.213 -0.191 -1.019", "O 0.830 3.120 -0.823", "H -0.863 -0.391 1.848", "H 1.124 0.041 -0.881", "H 0.709 -3.903 -0.753", "H 1.902 -3.910 1.352", "H 2.727 -2.567 -0.487", "H -0.414 -1.837 0.790", "H -1.301 1.862 1.221", "H -0.795 2.678 -0.162", "H -2.362 2.922 0.452", "H -1.956 1.430 -0.259", "H -0.679 -0.441 -1.864", "H 0.327 0.051 -2.942", "H -2.148 -0.774 -0.210", "H -3.044 -0.423 -1.459", "H 1.232 2.239 -0.644", "H 0.842 3.211 -1.788"], "the products' complex": ["O 1.748 0.710 0.113", "Si 1.137 2.254 -0.044", "O -0.513 2.563 -0.081", "F 1.150 2.399 1.662", "O 0.537 -0.729 1.956", "Si -0.295 0.022 3.175", "F 1.124 2.161 -1.739", "F 2.187 3.516 -0.133", "N -0.495 -2.634 0.168", "O 1.888 -0.917 -2.056", "O -2.068 1.157 -1.828", "O -0.837 -1.206 -2.228", "H 1.836 0.170 -0.715", "H -1.532 1.686 -1.185", "H 0.614 0.712 4.122", "H -1.009 -1.064 3.890", "H -1.289 0.991 2.650", "H -0.914 2.663 0.796", "H -1.357 -3.065 0.518", "H -0.131 -1.950 0.873", "H 0.204 -3.369 0.013", "H -1.317 -0.342 -2.100", "H 2.235 -1.780 -1.784", "H 0.922 -1.064 -2.201", "H -0.687 -2.139 -0.736", "H -2.936 1.053 -1.408", "H -1.246 -1.632 -2.996", "H 1.045 -0.168 1.296"]}, "run_times": ["search by a learned potential (OrbMol-v2) plus a model of solvation (28 atoms): 771 s on 32 vCPUs (AMD EPYC).", "convergence of saddles, with the descents to their ends, by B3LYP-D4 in C-PCM water, in PySCF, 4 runs (28 atoms): 452 to 1,791 s each on 8 vCPUs (AMD EPYC).", "relaxation of the lowest candidates by B3LYP-D4 in C-PCM water, in PySCF, 3 runs (28 atoms): 361 to 651 s each on 8 vCPUs (AMD EPYC).", "vibrations by B3LYP-D4 in C-PCM water, in PySCF, 5 runs (28 atoms): 435 to 667 s each on 32 vCPUs (AMD EPYC).", "search by a learned potential (OrbMol-v2) plus a model of solvation, 2 runs (11 to 17 atoms): 97 to 483 s each on 16 vCPUs (AMD EPYC).", "relaxation of the lowest candidates by B3LYP-D4 in C-PCM water, in PySCF, 5 runs (2 to 17 atoms): 12 to 236 s each on 4 vCPUs (AMD EPYC).", "vibrations by B3LYP-D4 in C-PCM water, in PySCF, 4 runs (2 to 11 atoms): 7 to 245 s each on 4 vCPUs (AMD EPYC).", "vibrations by B3LYP-D4 in C-PCM water, in PySCF (17 atoms): 161 s on 16 vCPUs (AMD EPYC).", "search by a learned potential (OrbMol-v2) plus a model of solvation, 3 runs (2 to 7 atoms): 11 to 118 s each on 4 vCPUs (AMD EPYC).", "def2-TZVPD single points in PySCF, in four functionals in SMD water, and in ωB97M-V also in C-PCM and a vacuum, 10 runs (2 to 28 atoms): 11 to 958 s each on 4 vCPUs (AMD EPYC)."]}